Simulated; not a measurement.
{"series": "The residual resistivity of TaSi2 (C40) with defects, about 12 for each 100 of all the crystal's sites", "what_changes": "the defect", "about": "These values are gathered from the members' own records, and the series may have further members that aren't given here. A pair of members is compared in the methods that have both. The methods disagree on it if two put it in opposite orders, each by more than any stated margin, and it's otherwise too close to tell if one is within that margin. Signs are counted likewise. A percentage is null where the mean size is within the margin. Agreement between methods doesn't show that they're right.", "quantities": [{"quantity": "the residual resistivity, in µΩ·cm", "methods_and_checks": [{"for": ["O between the sites"], "about": "The Kubo–Greenwood formula on plane-wave DFT in VASP, with our own extrapolation from an added scattering rate η to none, in three random supercells of about 200 sites, with their atoms at rest after relaxations by a learned potential and then PBEsol. That potential alone chose the place between the sites. The cells' scatter leaves a value unsure by several per cent or more, in all the methods alike, so close members' order is unsure. We didn't calculate whether a crystal would hold so much disorder. We compared about 680 of our results with about 3 defects for each 100 sites, in PBEsol, with the dilute limit by another method and program, which they needn't match exactly. In hosts with ample carriers, about 530 defects with no spin gave a median of 0.99 times that limit, with four fifths between 0.78 and 1.22 times, and all between 0.3 and 2.5. Another 70 weak scatterers, whose limit is under 5 µΩ·cm, gave 0.8 to 2.3 times, and 34 that were run with spin 0.2 to 1.9. In semimetals and other hosts with few carriers, 46 gave 0.1 to 3.3 times. That leaves out the cases that we call unresolved and ten whose guests lay in another place, and no larger amount was compared. The functionals share these errors, so their spread is no bound on them. This method narrowly passed its lab check on crystals. r²SCAN (or PBEsol, for three with moments) was off by a factor of 1.32 on average, where our limit for passing is 1.35, against the measured residual resistivities of 21 crystals with 2 to 26% of vacancies or solutes. It gave 0.6 to 1.3 times the measured value, but 3.5 times for one nitride whose perfect crystal is unstable. It put in the right order all ten pairs that differ only in amount, and whose measured values differ by over 20%. None had interstitials or exchanged atoms, and none was of NiAl, TiN, Ru, Mo, Rh or Ir."}, {"for": ["Si on sites of Ta", "Ta on sites of Si", "vacancies on sites of Si", "vacancies on sites of Ta"], "about": "The Kubo–Greenwood formula on plane-wave DFT in VASP, with our own extrapolation from an added scattering rate η to none, in three random supercells of about 200 sites, with their atoms at rest after relaxations by a learned potential and then PBEsol. The cells' scatter leaves a value unsure by several per cent or more, in all the methods alike, so close members' order is unsure. We didn't calculate whether a crystal would hold so much disorder. We compared about 680 of our results with about 3 defects for each 100 sites, in PBEsol, with the dilute limit by another method and program, which they needn't match exactly. In hosts with ample carriers, about 530 defects with no spin gave a median of 0.99 times that limit, with four fifths between 0.78 and 1.22 times, and all between 0.3 and 2.5. Another 70 weak scatterers, whose limit is under 5 µΩ·cm, gave 0.8 to 2.3 times, and 34 that were run with spin 0.2 to 1.9. In semimetals and other hosts with few carriers, 46 gave 0.1 to 3.3 times. That leaves out the cases that we call unresolved and ten whose guests lay in another place, and no larger amount was compared. The functionals share these errors, so their spread is no bound on them. This method narrowly passed its lab check on crystals. r²SCAN (or PBEsol, for three with moments) was off by a factor of 1.32 on average, where our limit for passing is 1.35, against the measured residual resistivities of 21 crystals with 2 to 26% of vacancies or solutes. It gave 0.6 to 1.3 times the measured value, but 3.5 times for one nitride whose perfect crystal is unstable. It put in the right order all ten pairs that differ only in amount, and whose measured values differ by over 20%. None had interstitials or exchanged atoms, and none was of NiAl, TiN, Ru, Mo, Rh or Ir."}], "members": [{"member": "O between the sites", "r²SCAN": 270.0, "PBEsol": 257.0, "LDA": 257.0}, {"member": "Si on sites of Ta", "note": "In the relaxation up to 18% of a cell's atoms on sites moved by over 0.6 Å, so the lattice has partly rebuilt itself, and the name says only how it began.", "r²SCAN": 173.0, "PBEsol": 163.0, "LDA": 164.0}, {"member": "Ta on sites of Si", "r²SCAN": 203.0, "PBEsol": 195.0, "LDA": 194.0}, {"member": "vacancies on sites of Si", "r²SCAN": 196.0, "PBEsol": 186.0, "LDA": 186.0}, {"member": "vacancies on sites of Ta", "r²SCAN": 187.0, "PBEsol": 180.0, "LDA": 180.0}], "agreement": {"margin": 2.0, "all methods": {"on_each_member's_sign": {"agree": 5, "disagree": 0}, "on_each_pair's_order": {"agree": 10, "disagree": 0}}, "PBEsol against r²SCAN": {"on_each_member's_sign": {"agree": 5, "disagree": 0}, "on_each_pair's_order": {"agree": 10, "disagree": 0}, "mean_difference": -9.6, "mean_absolute_difference_as_percent_of_the_mean_size": 4.7, "mean_absolute_difference_in_changes_between_members_as_percent_of_their_mean_size": 6.7}, "LDA against r²SCAN": {"on_each_member's_sign": {"agree": 5, "disagree": 0}, "on_each_pair's_order": {"agree": 10, "disagree": 0}, "mean_difference": -9.6, "mean_absolute_difference_as_percent_of_the_mean_size": 4.7, "mean_absolute_difference_in_changes_between_members_as_percent_of_their_mean_size": 6.2}}}]}